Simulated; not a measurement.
{"formula": "NiGeTe", "space_group": "P2_1/c", "property": "orbital make-up of the electronic states", "method": {"name": "r²SCAN, with Löwdin's projections of the states", "program": "our DFT code", "known_error": "In our tests on 61 crystals, our DFT code and VASP agreed within 0.05 eV on a centre and 1 point on a share nine times in ten, but another choice of orbitals often changes a share by 10 to 60% of itself, and typically moves a centre by 0.1 eV, or by 0.3 for an early metal's d and 0.7 for a metal's p."}, "notes": ["Our DFT code projects the states on free atoms' orbitals, made orthogonal by Löwdin's method, and our own script averages over energy, so counts and shares are approximate.", "A shell's centre is the mean energy of the middle 80% of its filled states, over all its element's atoms, and its marks are the means around their 10% and 90% points. Its count includes its share of the bonds, so a formally empty shell has one too.", "Energies are from the Fermi level, and states are counted down to −12 eV, or −17 for Ge 4s, Ge 4p, Te 5s and Te 5p. A shell may have gaps between its marks, so its centre is a mean and needn't be a level. Weight in a distant band can pull a mark far out, and the centre too.", "Densities of states are of both spins, and are converged to about 5%, except beside narrow peaks and in dips. Those at the Fermi level are averaged over about 0.1 eV, so beside a steep edge they take in its tail.", "The rest of the states lies in shells that aren't named, such as most elements' outer s, or in no orbital, as between the atoms. Most metals' empty p shells aren't projected on, so their neighbours' counts and shares take in part of that weight.", "These states are calculated without spin–orbit coupling, which would split Te 5p."], "values": {"filled_shells": {"Ni 3d": {"electrons_per_atom": 8.8, "centre_eV": -2.5, "lower_mark_eV": -3.9, "upper_mark_eV": -1.6}, "Ge 4s": {"electrons_per_atom": 1.6, "centre_eV": -8.41, "lower_mark_eV": -10.9, "upper_mark_eV": -3.7}, "Ge 4p": {"electrons_per_atom": 2.6, "centre_eV": -3.46, "lower_mark_eV": null, "upper_mark_eV": -1.1}, "Te 5s": {"electrons_per_atom": 1.8, "centre_eV": -11.94, "lower_mark_eV": -13.5, "upper_mark_eV": -6.6}, "Te 5p": {"electrons_per_atom": 4.2, "centre_eV": -3.76, "lower_mark_eV": -7.0, "upper_mark_eV": -1.0}}, "states_at_the_fermi_level_per_eV_per_atom": 0.23, "mean_states_per_eV_per_atom_in_ranges_from_the_fermi_level": {"−1.5 to 0 eV": 0.43, "−0.3 to 0 eV": 0.21, "0 to 0.3 eV": 0.32, "0 to 1.5 eV": 0.4}, "shares_at_the_fermi_level_percent": {"Ni 3d": 37, "Te 5p": 30, "Ge 4p": 18, "Ge 4s": 8, "Te 5s": 3, "the rest": 4}, "states_at_the_fermi_level_per_eV_per_atom_of_its_element": {"Ni 3d": 0.26, "Ge 4s": 0.056, "Ge 4p": 0.12, "Te 5s": 0.021, "Te 5p": 0.21}}, "structure": {"cell": {"a": 6.277, "b": 6.08, "c": 6.236, "beta": 106.08}, "sites": [["Ni", "4e", 0.2378, 0.0141, 0.2526], ["Ge", "4e", 0.1279, 0.1413, 0.8732], ["Te", "4e", 0.3447, 0.6311, 0.1557]], "relaxed_in": "r²SCAN", "starting_structure": "a calculated one from the Alexandria database"}, "ground_state": {"method": "r²SCAN", "program": "our DFT code", "energy_above_hull_meV_per_atom": 33, "magnetic_order": "none"}, "notes_on_the_results": {"notes": ["Part of Ge 4p lies far down, among the s bands, which pull its lower mark down to −8.5 eV, so that isn't given as a value.", "Within 1.5 eV of the Fermi level the density of states, per eV and atom and averaged over about 0.1 eV, is highest (0.99) at the lower end of that range. Within 1.5 eV of the Fermi level it is lowest (0.20) at −0.10 eV.", "The remaining notes are on the crystal's structure and ground state.", "Another structure of this formula, one built by analogy in space group Pbca, lies 7 meV per atom below the crystal."]}, "run_times": {"this_property": ["Our DFT code, r²SCAN single point with density of states (12 atoms, 6×6×6 k-mesh, 11×11×11 k-mesh for the density of states): 49 s on 16 vCPUs (AMD EPYC)."]}}